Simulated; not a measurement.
{"material": "amorphous Sn₅₁Al₃₀Ga₁₉ oxide", "nominal_atomic_percent": {"Al": 10.89, "Ga": 6.9, "O": 63.7, "Sn": 18.51}, "how_its_cells_were_made": "The learned potential PET-MAD-S 1.6 cooled 6 melts of about 101 atoms (starting temperature 3300 to 3800 K) at 74 to 84 K/ps, with its pressure corrected to DFT's, to 45% of their starting temperature, and then to 300 K in a few ps. VASP, in r²SCAN+rVV10 without spin, then relaxed each glass's atoms and volume at 0 K. Springs kept the hot anions from pairing. So fast a quench leaves more disorder than a real glass has, and the composition may really crystallise or unmix.", "cell": "Number 6 of 6. One cell's values scatter about the glass's.", "atoms_in_the_cell": {"Al": 11, "Ga": 7, "O": 63, "Sn": 18}, "structure": {"method": "A learned potential's quench, last relaxed in r²SCAN+rVV10 by our DFT code.", "cubic_cell_side_angstrom": 10.556, "positions_angstrom": {"Al": [[9.63, 6.31, 3.31], [10.24, 8.48, 0.67], [9.5, 9.69, 8.55], [4.59, 2.84, 3.93], [5.01, 2.98, 9.85], [6.22, 2.29, 6.09], [8.55, 4.74, 0.58], [7.22, 1.8, 0.86], [0.29, 3.88, 9.15], [3.12, 2.86, 6.97], [4.73, 0.3, 0.7]], "Ga": [[9.71, 1.77, 4.72], [8.27, 7.08, 8.72], [2.53, 8.42, 1.69], [2.6, 2.0, 9.66], [1.14, 8.36, 6.36], [7.44, 3.93, 3.16], [8.36, 8.15, 5.71]], "O": [[8.49, 0.72, 1.03], [6.65, 7.88, 9.12], [6.66, 9.11, 5.21], [10.51, 0.44, 9.29], [1.84, 9.28, 3.14], [6.59, 0.98, 7.14], [6.6, 4.85, 4.95], [7.9, 3.32, 1.43], [4.02, 1.87, 0.32], [5.14, 7.0, 4.12], [8.13, 6.54, 6.95], [9.31, 2.9, 9.58], [1.8, 5.17, 9.34], [2.61, 9.22, 5.64], [3.45, 9.63, 0.71], [1.12, 6.58, 6.76], [4.64, 3.1, 5.85], [2.15, 8.21, 8.17], [8.29, 8.96, 7.37], [1.24, 7.71, 0.48], [2.51, 0.38, 8.78], [5.25, 10.24, 9.67], [3.93, 7.24, 9.66], [3.02, 6.64, 1.85], [8.65, 0.24, 3.94], [8.25, 5.55, 2.3], [9.46, 8.23, 9.65], [7.25, 3.39, 7.1], [3.97, 2.76, 8.5], [10.21, 8.36, 5.01], [7.66, 5.61, 9.83], [0.82, 3.19, 4.86], [9.61, 1.61, 6.71], [8.06, 0.12, 9.06], [4.8, 9.19, 7.35], [1.13, 2.68, 10.49], [5.62, 3.67, 2.68], [9.77, 7.84, 2.28], [5.95, 0.94, 1.8], [6.77, 9.05, 2.25], [0.54, 5.35, 2.64], [6.62, 2.32, 9.82], [8.16, 7.1, 4.2], [10.2, 5.04, 0.02], [4.93, 5.49, 7.86], [9.83, 5.45, 4.91], [4.5, 10.08, 4.03], [0.17, 9.66, 7.23], [0.56, 0.51, 4.53], [4.84, 4.56, 0.01], [9.98, 4.43, 7.46], [1.43, 2.8, 7.99], [2.74, 4.57, 6.59], [3.7, 4.55, 3.96], [0.02, 2.2, 2.42], [8.45, 3.16, 4.55], [2.54, 1.35, 6.2], [3.08, 1.99, 3.42], [2.61, 4.12, 1.49], [5.78, 6.43, 1.36], [6.04, 1.74, 4.41], [0.14, 10.05, 1.34], [3.72, 6.93, 6.16]], "Sn": [[2.89, 6.31, 8.03], [10.3, 9.59, 3.36], [6.72, 7.24, 2.9], [10.24, 1.38, 0.55], [2.58, 0.26, 4.4], [4.34, 5.13, 2.01], [1.47, 3.41, 2.97], [4.6, 8.58, 5.41], [0.92, 0.92, 7.46], [1.43, 5.7, 0.77], [8.33, 4.75, 6.09], [4.72, 5.31, 5.63], [5.66, 6.22, 9.72], [6.53, 9.75, 8.15], [0.79, 4.79, 6.05], [8.14, 1.97, 8.27], [3.54, 9.24, 9.1], [6.61, 10.5, 3.59]]}}, "density": {"method": "The volume that VASP's r²SCAN+rVV10 gave after the learned potential's quench.", "known_error": "It was 4% from the measured density (root mean square) in 45 oxide glasses and dense films.", "g_per_cm3": 5.55}, "thermal_conductivity": {"method": "Calculated by the harmonic theory of Allen and Feldman, in r²SCAN+rVV10 without spin, by our plane-wave PAW DFT code. That relaxed the cell's atoms again at its volume, to 0.003 eV/Å, and found its force constants by perturbation theory, at 500 eV and Γ. They were interpolated to 4×4×4 wavevectors, with the long-ranged forces of the Born charges. A mode's diffusivity sums its couplings to the others by the heat flux, and we gave that sum's delta function a Gaussian's standard deviation of 1.3 meV, which is four spacings of the lower half of the modes. The modes have Bose–Einstein statistics, and the structure is frozen at every temperature. Anharmonicity, the long free paths of sound waves, any electrons' heat and a film's interfaces are left out.", "known_error": "It usually reads low, and it failed its check on films. For about 55 bulk oxide glasses at room temperature, it gave a median 0.8 of the measured value, and 0.65 to 1.1 for eight in ten. About a quarter of those were measured as diffusivities, which we multiplied by our own heat capacities. For 19 oxide and nitride films the median was 0.8 too, but that range was 0.5 to 1.6, and it predicted the changes between one laboratory's films no better than assuming none. In–Zn and In–Ga–Zn oxides read 0.45 to 0.75, and no oxide of Hf or Zr could be checked. Other temperatures are nearly unchecked, and the cold values can be much lower still, as Si₃N₄'s was at 100 K.", "at_300_k_w_per_m_k": 0.915, "along_x_y_and_z_at_300_k_w_per_m_k": [0.959, 0.922, 0.866], "by_temperature_w_per_m_k": {"100 K": 0.442, "150 K": 0.624, "200 K": 0.755, "250 K": 0.849, "300 K": 0.915, "400 K": 0.999, "500 K": 1.05, "600 K": 1.07}}, "dielectric_response": {"method": "Perturbation theory in r²SCAN+rVV10 by our DFT code, on a shifted 2×2×2 mesh, with the ions' part from the harmonic modes at Γ. One soft mode can dominate that part in a cell.", "known_error": "These weren't themselves checked against measurements. In 356 oxide cells both constants were a median 2% above those of a method in VASP, whose static constant erred by about 25% against measured oxides. That one was 1.6 to 1.8 times too high for five of nine films with much La or Zr, and only 0.4 to 0.6 of the four highest measured constants, those of Nb₂O₅, SrTa₂O₆, LaLuO₃ and a bismuth borate.", "electronic_dielectric_constant": 3.76, "static_dielectric_constant": 12.4, "mean_born_charges_e": {"Al": 2.92, "Ga": 3.08, "O": -2.01, "Sn": 4.04}}, "run_times": ["r²SCAN+rVV10 relaxation, perturbation theory with a field and Allen–Feldman sums in our DFT code (99 atoms): 516 s on 16 vCPUs (AMD EPYC)."]}